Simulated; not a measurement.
{"material": "amorphous Hf₀.₉P₀.₁O₂.₀₅ on 4H-SiC", "family": "amorphous insulators on GaN and silicon carbide", "design": {"channel": "4H-SiC", "host": "Hf", "guest": "P", "share": 0.1, "nitrogen": 0}, "what": "one periodic stack of amorphous Hf₀.₉P₀.₁O₂.₀₅ and 4H-SiC(0001), with two interfaces", "formula": "Hf32C120H24O86P4Si120", "method": "Quenched from the melt with the learned potential PET-MAD, and partly relaxed in r²SCAN with the channel's inner planes held. The barriers use this stack's line-up, HSE06 edges for the channel, and dielectric-dependent PBE0 edges for the vibrating glass. The channel is two mirrored halves, whose backs are capped with hydrogen and face each other across a gap.", "check_against_measurements": {"summary": "Barriers for holes were compared with 18 photoemission values from three groups, mostly of simple oxides on GaN. A change of insulator within one group's values was 0.63 eV off, against 1.03 eV for predicting no change, but among the metal oxides alone it was hardly better than predicting no change. Barriers for electrons failed the same check (1.6 eV off, no better than no change), and oxynitrides, the interface's own dipole and the other properties are unchecked.", "properties": {"barrier for holes": {"bar": "missed, with an error in a change of 0.63 eV, where 0.5 was allowed and predicting no change gives 1.03", "least_change_taken_as_resolved": "0.65 eV"}}, "failed": {"barrier for electrons": "an error in a change of 1.63 eV, against a bar of 0.50 and 1.60 for predicting no change"}}, "known_limit": "Against 12 measured cases on GaN and SiC, ten of this method's conduction edges were within about 0.8 eV, as often high as low. MgO's was about 3 eV too low, and that of an oxide of Al and Ti 1.5 eV too high. So a change in the barrier for electrons between insulators was no better than predicting none.", "caveats": ["By our own rule, a cell is partly crystallised if its cations' strongest Bragg peak is over half a perfect crystal's. Glassy ones have 0.15 to 0.4 of it, and some lie between.", "The hybrid's gaps of these glasses can miss those of real films by about 2 eV either way. Silica's is 9.9 eV against a measured 8.9 (Afanas'ev and Stesmans, 2000), and MgO's barriers on GaN are 2.3 eV for holes and 0.1 for electrons, against a measured 1.2 and 2.8 (Supardan and colleagues, 2019)."], "against_photoemission": "This very pair wasn't compared. In the check's HfO₂ on 4H-SiC, the insulator's conduction edge over the channel's valence edge is 0.23 eV above one group's measured value, and the barrier for holes is 0.57 eV above one group's measured value. This design may miss by another amount.", "quench_ps": 13.8, "partly_crystallised": false, "strongest_bragg_peak_of_the_cations": 0.338, "barriers_ev": {"electrons": 0.68, "holes": 2.58}, "r2scan_gap_at_one_k_point_ev": 2.524, "largest_force_left_ev_angstrom": 0.094, "structure_from_learned_potential": {"lattice_angstrom": [[9.228, 5.328, 0.0], [-9.228, 5.328, 0.0], [0.0, 0.0, 46.581]], "sites_fractional": [["Si", 0.0, 0.5017, 0.5885], ["Si", 0.173, 0.8457, 0.59], ["Si", 0.9971, 0.0041, 0.5898], ["Si", 0.165, 0.3364, 0.5888], ["Si", 0.3343, 0.6694, 0.588], ["Si", 0.3355, 0.171, 0.5863], ["Si", 0.4973, 0.5007, 0.5871], ["Si", 0.669, 0.8347, 0.5882], ["Si", 0.5059, 0.9985, 0.5877], ["Si", 0.6667, 0.3331, 0.5882], ["Si", 0.8317, 0.6652, 0.5888], ["Si", 0.8315, 0.1654, 0.5888], ["C", 0.1674, 0.6739, 0.5761], ["C", 0.3383, 0.0037, 0.5751], ["C", 0.1658, 0.1683, 0.5755], ["C", 0.3308, 0.5012, 0.5745], ["C", 0.5021, 0.8326, 0.5742], ["C", 0.5014, 0.3355, 0.5744], ["C", 0.667, 0.668, 0.5744], ["C", 0.8331, 0.0013, 0.5747], ["C", 0.6676, 0.1672, 0.5745], ["C", 0.833, 0.5003, 0.575], ["C", 0.0018, 0.8372, 0.5771], ["C", 0.9976, 0.333, 0.575], ["Si", 0.1666, 0.6685, 0.5348], ["Si", 0.334, 0.0, 0.5342], ["Si", 0.1659, 0.1669, 0.5345], ["Si", 0.3326, 0.5002, 0.5342], ["Si", 0.5006, 0.833, 0.534], ["Si", 0.5005, 0.3337, 0.534], ["Si", 0.6667, 0.6672, 0.5342], ["Si", 0.8333, 0.0003, 0.5343], ["Si", 0.6672, 0.1668, 0.5342], ["Si", 0.8331, 0.4998, 0.5345], ["Si", 0.0005, 0.834, 0.5351], ["Si", 0.9992, 0.3329, 0.5345], ["C", 0.1667, 0.5, 0.5209], ["C", 0.3333, 0.8333, 0.5209], ["C", 0.1667, 1.0, 0.5209], ["C", 0.3333, 0.3333, 0.5209], ["C", 0.5, 0.6667, 0.5209], ["C", 0.5, 0.1667, 0.5209], ["C", 0.6667, 0.5, 0.5209], ["C", 0.8333, 0.8333, 0.5209], ["C", 0.6667, 1.0, 0.5209], ["C", 0.8333, 0.3333, 0.5209], ["C", 0.0, 0.6667, 0.5209], ["C", 0.0, 0.1667, 0.5209], ["Si", 0.1667, 0.5, 0.4802], ["Si", 0.3333, 0.8333, 0.4802], ["Si", 0.1667, 1.0, 0.4802], ["Si", 0.3333, 0.3333, 0.4802], ["Si", 0.5, 0.6667, 0.4802], ["Si", 0.5, 0.1667, 0.4802], ["Si", 0.6667, 0.5, 0.4802], ["Si", 0.8333, 0.8333, 0.4802], ["Si", 0.6667, 1.0, 0.4802], ["Si", 0.8333, 0.3333, 0.4802], ["Si", 0.0, 0.6667, 0.4802], ["Si", 0.0, 0.1667, 0.4802], ["C", 0.1667, 0.6667, 0.4667], ["C", 0.3333, 0.0, 0.4667], ["C", 0.1667, 0.1667, 0.4667], ["C", 0.3333, 0.5, 0.4667], ["C", 0.5, 0.8333, 0.4667], ["C", 0.5, 0.3333, 0.4667], ["C", 0.6667, 0.6667, 0.4667], ["C", 0.8333, 0.0, 0.4667], ["C", 0.6667, 0.1667, 0.4667], ["C", 0.8333, 0.5, 0.4667], ["C", 0.0, 0.8333, 0.4667], ["C", 0.0, 0.3333, 0.4667], ["Si", 0.1667, 0.6667, 0.4261], ["Si", 0.3333, 0.0, 0.4261], ["Si", 0.1667, 0.1667, 0.4261], ["Si", 0.3333, 0.5, 0.4261], ["Si", 0.5, 0.8333, 0.4261], ["Si", 0.5, 0.3333, 0.4261], ["Si", 0.6667, 0.6667, 0.4261], ["Si", 0.8333, 0.0, 0.4261], ["Si", 0.6667, 0.1667, 0.4261], ["Si", 0.8333, 0.5, 0.4261], ["Si", 0.0, 0.8333, 0.4261], ["Si", 0.0, 0.3333, 0.4261], ["C", 1.0, 0.5, 0.4128], ["C", 0.1667, 0.8333, 0.4128], ["C", 0.0, 0.0, 0.4128], ["C", 0.1667, 0.3333, 0.4128], ["C", 0.3333, 0.6667, 0.4128], ["C", 0.3333, 0.1667, 0.4128], ["C", 0.5, 0.5, 0.4128], ["C", 0.6667, 0.8333, 0.4128], ["C", 0.5, 1.0, 0.4128], ["C", 0.6667, 0.3333, 0.4128], ["C", 0.8333, 0.6667, 0.4128], ["C", 0.8333, 0.1667, 0.4128], ["Si", 1.0, 0.5, 0.3721], ["Si", 0.1667, 0.8333, 0.3721], ["Si", 0.0, 0.0, 0.3721], ["Si", 0.1667, 0.3333, 0.3721], ["Si", 0.3333, 0.6667, 0.3721], ["Si", 0.3333, 0.1667, 0.3721], ["Si", 0.5, 0.5, 0.3721], ["Si", 0.6667, 0.8333, 0.3721], ["Si", 0.5, 1.0, 0.3721], ["Si", 0.6667, 0.3333, 0.3721], ["Si", 0.8333, 0.6667, 0.3721], ["Si", 0.8333, 0.1667, 0.3721], ["C", 0.1667, 0.6667, 0.3586], ["C", 0.3333, 0.0, 0.3586], ["C", 0.1667, 0.1667, 0.3586], ["C", 0.3333, 0.5, 0.3586], ["C", 0.5, 0.8333, 0.3586], ["C", 0.5, 0.3333, 0.3586], ["C", 0.6667, 0.6667, 0.3586], ["C", 0.8333, 0.0, 0.3586], ["C", 0.6667, 0.1667, 0.3586], ["C", 0.8333, 0.5, 0.3586], ["C", 0.0, 0.8333, 0.3586], ["C", 0.0, 0.3333, 0.3586], ["H", 0.1667, 0.6667, 0.3356], ["H", 0.3333, 0.0, 0.3356], ["H", 0.1667, 0.1667, 0.3356], ["H", 0.3333, 0.5, 0.3356], ["H", 0.5, 0.8333, 0.3356], ["H", 0.5, 0.3333, 0.3356], ["H", 0.6667, 0.6667, 0.3356], ["H", 0.8333, 0.0, 0.3356], ["H", 0.6667, 0.1667, 0.3356], ["H", 0.8333, 0.5, 0.3356], ["H", 0.0, 0.8333, 0.3356], ["H", 0.0, 0.3333, 0.3356], ["Si", 0.9982, 0.5001, 0.0009], ["Si", 0.1725, 0.8339, 0.9987], ["Si", 0.0029, 0.0013, 0.9997], ["Si", 0.1647, 0.3367, 0.9989], ["Si", 0.3291, 0.6636, 0.9994], ["Si", 0.3341, 0.1664, 0.9999], ["Si", 0.4997, 0.4984, 0.9988], ["Si", 0.6697, 0.8366, 0.9994], ["Si", 0.5032, 0.0033, 0.9997], ["Si", 0.6678, 0.3333, 0.0004], ["Si", 0.8376, 0.6672, 0.9979], ["Si", 0.8371, 0.1695, 0.9995], ["C", 0.1668, 0.6666, 0.0138], ["C", 0.3355, 0.0008, 0.0135], ["C", 0.1678, 0.1702, 0.0128], ["C", 0.3335, 0.5002, 0.0124], ["C", 0.4995, 0.832, 0.0122], ["C", 0.5008, 0.334, 0.0138], ["C", 0.6686, 0.6678, 0.0115], ["C", 0.8347, 0.0006, 0.0133], ["C", 0.6695, 0.1672, 0.0132], ["C", 0.8327, 0.5011, 0.0135], ["C", 0.0037, 0.834, 0.0121], ["C", 0.0008, 0.3348, 0.0141], ["Si", 0.1668, 0.6669, 0.054], ["Si", 0.3336, 0.0001, 0.0538], ["Si", 0.1669, 0.1676, 0.0536], ["Si", 0.3331, 0.4997, 0.0535], ["Si", 0.4998, 0.8329, 0.0536], ["Si", 0.5, 0.3335, 0.0539], ["Si", 0.6672, 0.6669, 0.0532], ["Si", 0.8334, 1.0, 0.0538], ["Si", 0.6671, 0.1668, 0.0538], ["Si", 0.833, 0.5004, 0.0539], ["Si", 0.0008, 0.8332, 0.0533], ["Si", 0.0002, 0.3334, 0.0541], ["C", 0.1667, 0.5, 0.0674], ["C", 0.3333, 0.8333, 0.0674], ["C", 0.1667, 1.0, 0.0674], ["C", 0.3333, 0.3333, 0.0674], ["C", 0.5, 0.6667, 0.0674], ["C", 0.5, 0.1667, 0.0674], ["C", 0.6667, 0.5, 0.0674], ["C", 0.8333, 0.8333, 0.0674], ["C", 0.6667, 1.0, 0.0674], ["C", 0.8333, 0.3333, 0.0674], ["C", 0.0, 0.6667, 0.0674], ["C", 0.0, 0.1667, 0.0674], ["Si", 0.1667, 0.5, 0.1081], ["Si", 0.3333, 0.8333, 0.1081], ["Si", 0.1667, 1.0, 0.1081], ["Si", 0.3333, 0.3333, 0.1081], ["Si", 0.5, 0.6667, 0.1081], ["Si", 0.5, 0.1667, 0.1081], ["Si", 0.6667, 0.5, 0.1081], ["Si", 0.8333, 0.8333, 0.1081], ["Si", 0.6667, 1.0, 0.1081], ["Si", 0.8333, 0.3333, 0.1081], ["Si", 0.0, 0.6667, 0.1081], ["Si", 0.0, 0.1667, 0.1081], ["C", 0.1667, 0.6667, 0.1216], ["C", 0.3333, 0.0, 0.1216], ["C", 0.1667, 0.1667, 0.1216], ["C", 0.3333, 0.5, 0.1216], ["C", 0.5, 0.8333, 0.1216], ["C", 0.5, 0.3333, 0.1216], ["C", 0.6667, 0.6667, 0.1216], ["C", 0.8333, 0.0, 0.1216], ["C", 0.6667, 0.1667, 0.1216], ["C", 0.8333, 0.5, 0.1216], ["C", 0.0, 0.8333, 0.1216], ["C", 0.0, 0.3333, 0.1216], ["Si", 0.1667, 0.6667, 0.1622], ["Si", 0.3333, 0.0, 0.1622], ["Si", 0.1667, 0.1667, 0.1622], ["Si", 0.3333, 0.5, 0.1622], ["Si", 0.5, 0.8333, 0.1622], ["Si", 0.5, 0.3333, 0.1622], ["Si", 0.6667, 0.6667, 0.1622], ["Si", 0.8333, 0.0, 0.1622], ["Si", 0.6667, 0.1667, 0.1622], ["Si", 0.8333, 0.5, 0.1622], ["Si", 0.0, 0.8333, 0.1622], ["Si", 0.0, 0.3333, 0.1622], ["C", 1.0, 0.5, 0.1756], ["C", 0.1667, 0.8333, 0.1756], ["C", 0.0, 0.0, 0.1756], ["C", 0.1667, 0.3333, 0.1756], ["C", 0.3333, 0.6667, 0.1756], ["C", 0.3333, 0.1667, 0.1756], ["C", 0.5, 0.5, 0.1756], ["C", 0.6667, 0.8333, 0.1756], ["C", 0.5, 1.0, 0.1756], ["C", 0.6667, 0.3333, 0.1756], ["C", 0.8333, 0.6667, 0.1756], ["C", 0.8333, 0.1667, 0.1756], ["Si", 1.0, 0.5, 0.2162], ["Si", 0.1667, 0.8333, 0.2162], ["Si", 0.0, 0.0, 0.2162], ["Si", 0.1667, 0.3333, 0.2162], ["Si", 0.3333, 0.6667, 0.2162], ["Si", 0.3333, 0.1667, 0.2162], ["Si", 0.5, 0.5, 0.2162], ["Si", 0.6667, 0.8333, 0.2162], ["Si", 0.5, 1.0, 0.2162], ["Si", 0.6667, 0.3333, 0.2162], ["Si", 0.8333, 0.6667, 0.2162], ["Si", 0.8333, 0.1667, 0.2162], ["C", 0.1667, 0.6667, 0.2298], ["C", 0.3333, 0.0, 0.2298], ["C", 0.1667, 0.1667, 0.2298], ["C", 0.3333, 0.5, 0.2298], ["C", 0.5, 0.8333, 0.2298], ["C", 0.5, 0.3333, 0.2298], ["C", 0.6667, 0.6667, 0.2298], ["C", 0.8333, 0.0, 0.2298], ["C", 0.6667, 0.1667, 0.2298], ["C", 0.8333, 0.5, 0.2298], ["C", 0.0, 0.8333, 0.2298], ["C", 0.0, 0.3333, 0.2298], ["H", 0.1667, 0.6667, 0.2527], ["H", 0.3333, 0.0, 0.2527], ["H", 0.1667, 0.1667, 0.2527], ["H", 0.3333, 0.5, 0.2527], ["H", 0.5, 0.8333, 0.2527], ["H", 0.5, 0.3333, 0.2527], ["H", 0.6667, 0.6667, 0.2527], ["H", 0.8333, 0.0, 0.2527], ["H", 0.6667, 0.1667, 0.2527], ["H", 0.8333, 0.5, 0.2527], ["H", 0.0, 0.8333, 0.2527], ["H", 0.0, 0.3333, 0.2527], ["O", 0.1885, 0.3865, 0.8382], ["O", 0.0069, 0.4993, 0.623], ["Hf", 0.9131, 0.0745, 0.7381], ["O", 0.8184, 0.5038, 0.7968], ["O", 0.4581, 0.0965, 0.7462], ["P", 0.765, 0.4885, 0.7663], ["Hf", 0.4015, 0.2447, 0.7553], ["O", 0.7912, 0.3811, 0.7497], ["O", 0.4921, 0.684, 0.6694], ["O", 0.4388, 0.0302, 0.811], ["Hf", 0.9975, 0.1553, 0.9398], ["O", 0.0423, 0.8135, 0.7089], ["O", 0.3706, 0.4856, 0.7789], ["O", 0.5922, 0.4832, 0.836], ["Hf", 0.4434, 0.5396, 0.7015], ["P", 0.6866, 0.8564, 0.93], ["Hf", 0.5132, 0.7008, 0.7642], ["Hf", 0.1464, 0.7017, 0.7075], ["O", 0.8549, 0.1738, 0.9649], ["O", 0.9822, 0.0125, 0.6248], ["O", 0.3363, 0.6792, 0.6226], ["O", 0.8475, 0.6671, 0.963], ["O", 0.7077, 0.7339, 0.9197], ["O", 0.2735, 0.6552, 0.9072], ["O", 0.6422, 0.2265, 0.693], ["O", 0.6588, 0.4706, 0.9122], ["Hf", 0.652, 0.6457, 0.6459], ["O", 0.9042, 0.3095, 0.6701], ["P", 0.2873, 0.0468, 0.6446], ["O", 0.3281, 0.2294, 0.7953], ["O", 0.8868, 0.5552, 0.6962], ["O", 0.8412, 0.995, 0.8278], ["O", 0.334, 0.1694, 0.6222], ["O", 0.7192, 0.3651, 0.8611], ["Hf", 0.856, 0.659, 0.9208], ["O", 0.8067, 0.8147, 0.673], ["O", 0.5407, 0.8325, 0.9178], ["O", 0.5207, 0.9878, 0.6226], ["O", 0.1953, 0.79, 0.7477], ["O", 0.0445, 0.5964, 0.844], ["O", 0.3725, 0.8628, 0.6984], ["Hf", 0.2157, 0.5839, 0.8231], ["O", 0.149, 0.3459, 0.963], ["P", 0.8403, 0.8964, 0.8045], ["Hf", 0.1042, 0.4449, 0.6526], ["Hf", 0.2059, 0.0402, 0.8959], ["O", 0.0878, 0.4739, 0.7898], ["O", 0.3856, 0.3363, 0.7189], ["O", 0.3108, 0.6552, 0.9633], ["O", 0.6406, 0.9878, 0.6729], ["Hf", 0.2821, 0.0559, 0.8237], ["O", 0.9521, 0.9853, 0.78], ["O", 0.679, 0.8354, 0.6242], ["O", 0.6097, 0.6599, 0.7303], ["Hf", 0.5055, 0.3268, 0.9432], ["O", 0.8842, 0.797, 0.8216], ["O", 0.3462, 0.7208, 0.7894], ["O", 0.6648, 0.8076, 0.8677], ["Hf", 0.4583, 0.6844, 0.8754], ["O", 0.0536, 0.339, 0.9072], ["O", 0.5992, 0.4267, 0.7652], ["O", 0.3179, 0.7413, 0.8564], ["O", 0.6748, 0.8513, 0.9633], ["Hf", 0.8506, 0.3649, 0.7087], ["O", 0.9965, 0.5, 0.9662], ["Hf", 0.3671, 0.9062, 0.7755], ["Hf", 0.1539, 0.731, 0.88], ["O", 0.4956, 0.4993, 0.6218], ["O", 0.065, 0.4946, 0.7233], ["O", 0.9684, 0.097, 0.6929], ["O", 0.4931, 0.4842, 0.9637], ["O", 0.5045, 0.9984, 0.9645], ["O", 0.1832, 0.1954, 0.9157], ["O", 0.3414, 0.1688, 0.9651], ["Hf", 0.8455, 0.0007, 0.6552], ["O", 0.0066, 0.0134, 0.9648], ["O", 0.5298, 0.8946, 0.7508], ["O", 0.8513, 0.6764, 0.8717], ["O", 0.8758, 0.8793, 0.7314], ["O", 0.0118, 0.6, 0.9118], ["O", 0.2033, 0.8975, 0.6274], ["Hf", 0.8253, 0.542, 0.8394], ["O", 0.2361, 0.3904, 0.6821], ["O", 0.349, 0.6094, 0.7314], ["O", 0.2844, 0.9068, 0.9072], ["O", 0.0984, 0.262, 0.7393], ["Hf", 0.8725, 0.8785, 0.8649], ["O", 0.1889, 0.0812, 0.7368], ["Hf", 0.8062, 0.6918, 0.7076], ["O", 0.85, 0.642, 0.7522], ["Hf", 0.4204, 0.8151, 0.6567], ["O", 0.8134, 0.1456, 0.6246], ["O", 0.6605, 0.3285, 0.9653], ["O", 0.3945, 0.4689, 0.883], ["Hf", 0.0576, 0.8786, 0.752], ["O", 0.3426, 0.237, 0.8519], ["O", 0.0587, 0.0862, 0.8682], ["Hf", 0.3609, 0.8449, 0.9401], ["Hf", 0.1232, 0.5071, 0.9356], ["O", 0.1843, 0.9216, 0.8575], ["O", 0.4197, 0.0604, 0.6598], ["O", 0.6238, 0.5392, 0.6832], ["Hf", 0.1862, 0.1969, 0.6989], ["O", 0.1832, 0.9296, 0.789], ["O", 0.6611, 0.3147, 0.6232], ["O", 0.1975, 0.0699, 0.6673], ["O", 0.6942, 0.8025, 0.7889], ["Hf", 0.5561, 0.0284, 0.7156], ["Hf", 0.1736, 0.3007, 0.8784], ["Hf", 0.3941, 0.4189, 0.8214], ["O", 0.1581, 0.3439, 0.6235], ["Hf", 0.6628, 0.1755, 0.6508], ["O", 0.1974, 0.8325, 0.9641], ["Hf", 0.178, 0.4606, 0.7554], ["Hf", 0.5479, 0.3698, 0.8762], ["O", 0.7735, 0.1336, 0.7282], ["O", 0.203, 0.6486, 0.6695], ["O", 0.8135, 0.9987, 0.9183], ["O", 0.0058, 0.8716, 0.9052], ["O", 0.4311, 0.2075, 0.9045], ["O", 0.4267, 0.6157, 0.8326], ["O", 0.8146, 0.6551, 0.6233]]}, "structure_after_r2scan": {"lattice_angstrom": [[9.228, 5.328, 0.0], [-9.228, 5.328, 0.0], [0.0, 0.0, 46.581]], "sites_fractional": [["Si", 0.9992, 0.5001, 0.5885], ["Si", 0.1695, 0.8416, 0.5894], ["Si", 0.9961, 0.0009, 0.5897], ["Si", 0.1649, 0.3349, 0.589], ["Si", 0.3334, 0.6681, 0.588], ["Si", 0.3349, 0.1676, 0.587], ["Si", 0.4957, 0.4979, 0.5873], ["Si", 0.6676, 0.8322, 0.5882], ["Si", 0.5055, 0.9977, 0.5876], ["Si", 0.666, 0.3308, 0.5886], ["Si", 0.8299, 0.6627, 0.589], ["Si", 0.8317, 0.1637, 0.5887], ["C", 0.1662, 0.6714, 0.576], ["C", 0.3368, 0.0011, 0.5752], ["C", 0.166, 0.1666, 0.576], ["C", 0.3303, 0.4999, 0.5746], ["C", 0.5013, 0.8314, 0.5743], ["C", 0.5002, 0.3328, 0.5748], ["C", 0.6655, 0.6656, 0.5745], ["C", 0.8323, 0.9992, 0.5748], ["C", 0.6677, 0.1662, 0.5746], ["C", 0.8321, 0.4985, 0.5753], ["C", 0.9994, 0.8342, 0.5768], ["C", 0.9978, 0.3318, 0.5751], ["Si", 0.1664, 0.668, 0.5348], ["Si", 0.3339, 0.9997, 0.5343], ["Si", 0.166, 0.1667, 0.5347], ["Si", 0.3325, 0.5, 0.5343], ["Si", 0.5005, 0.8327, 0.5341], ["Si", 0.5002, 0.3332, 0.5342], ["Si", 0.6663, 0.6667, 0.5343], ["Si", 0.8331, 0.9998, 0.5343], ["Si", 0.6672, 0.1667, 0.5342], ["Si", 0.8329, 0.4994, 0.5346], ["Si", 0.9999, 0.8333, 0.535], ["Si", 0.9991, 0.3326, 0.5346], ["C", 0.1667, 0.5, 0.5209], ["C", 0.3333, 0.8333, 0.5209], ["C", 0.1667, 1.0, 0.5209], ["C", 0.3333, 0.3333, 0.5209], ["C", 0.5, 0.6667, 0.5209], ["C", 0.5, 0.1667, 0.5209], ["C", 0.6667, 0.5, 0.5209], ["C", 0.8333, 0.8333, 0.5209], ["C", 0.6667, 1.0, 0.5209], ["C", 0.8333, 0.3333, 0.5209], ["C", 0.0, 0.6667, 0.5209], ["C", 0.0, 0.1667, 0.5209], ["Si", 0.1667, 0.5, 0.4802], ["Si", 0.3333, 0.8333, 0.4802], ["Si", 0.1667, 1.0, 0.4802], ["Si", 0.3333, 0.3333, 0.4802], ["Si", 0.5, 0.6667, 0.4802], ["Si", 0.5, 0.1667, 0.4802], ["Si", 0.6667, 0.5, 0.4802], ["Si", 0.8333, 0.8333, 0.4802], ["Si", 0.6667, 1.0, 0.4802], ["Si", 0.8333, 0.3333, 0.4802], ["Si", 0.0, 0.6667, 0.4802], ["Si", 0.0, 0.1667, 0.4802], ["C", 0.1667, 0.6667, 0.4667], ["C", 0.3333, 0.0, 0.4667], ["C", 0.1667, 0.1667, 0.4667], ["C", 0.3333, 0.5, 0.4667], ["C", 0.5, 0.8333, 0.4667], ["C", 0.5, 0.3333, 0.4667], ["C", 0.6667, 0.6667, 0.4667], ["C", 0.8333, 0.0, 0.4667], ["C", 0.6667, 0.1667, 0.4667], ["C", 0.8333, 0.5, 0.4667], ["C", 0.0, 0.8333, 0.4667], ["C", 0.0, 0.3333, 0.4667], ["Si", 0.1667, 0.6667, 0.4261], ["Si", 0.3333, 0.0, 0.4261], ["Si", 0.1667, 0.1667, 0.4261], ["Si", 0.3333, 0.5, 0.4261], ["Si", 0.5, 0.8333, 0.4261], ["Si", 0.5, 0.3333, 0.4261], ["Si", 0.6667, 0.6667, 0.4261], ["Si", 0.8333, 0.0, 0.4261], ["Si", 0.6667, 0.1667, 0.4261], ["Si", 0.8333, 0.5, 0.4261], ["Si", 0.0, 0.8333, 0.4261], ["Si", 0.0, 0.3333, 0.4261], ["C", 1.0, 0.5, 0.4128], ["C", 0.1667, 0.8333, 0.4128], ["C", 0.0, 0.0, 0.4128], ["C", 0.1667, 0.3333, 0.4128], ["C", 0.3333, 0.6667, 0.4128], ["C", 0.3333, 0.1667, 0.4128], ["C", 0.5, 0.5, 0.4128], ["C", 0.6667, 0.8333, 0.4128], ["C", 0.5, 1.0, 0.4128], ["C", 0.6667, 0.3333, 0.4128], ["C", 0.8333, 0.6667, 0.4128], ["C", 0.8333, 0.1667, 0.4128], ["Si", 1.0, 0.5, 0.3721], ["Si", 0.1667, 0.8333, 0.3721], ["Si", 0.0, 0.0, 0.3721], ["Si", 0.1667, 0.3333, 0.3721], ["Si", 0.3333, 0.6667, 0.3721], ["Si", 0.3333, 0.1667, 0.3721], ["Si", 0.5, 0.5, 0.3721], ["Si", 0.6667, 0.8333, 0.3721], ["Si", 0.5, 1.0, 0.3721], ["Si", 0.6667, 0.3333, 0.3721], ["Si", 0.8333, 0.6667, 0.3721], ["Si", 0.8333, 0.1667, 0.3721], ["C", 0.1667, 0.6667, 0.3586], ["C", 0.3333, 0.0, 0.3586], ["C", 0.1667, 0.1667, 0.3586], ["C", 0.3333, 0.5, 0.3586], ["C", 0.5, 0.8333, 0.3586], ["C", 0.5, 0.3333, 0.3586], ["C", 0.6667, 0.6667, 0.3586], ["C", 0.8333, 0.0, 0.3586], ["C", 0.6667, 0.1667, 0.3586], ["C", 0.8333, 0.5, 0.3586], ["C", 0.0, 0.8333, 0.3586], ["C", 0.0, 0.3333, 0.3586], ["H", 0.1667, 0.6667, 0.3356], ["H", 0.3333, 0.0, 0.3356], ["H", 0.1667, 0.1667, 0.3356], ["H", 0.3333, 0.5, 0.3356], ["H", 0.5, 0.8333, 0.3356], ["H", 0.5, 0.3333, 0.3356], ["H", 0.6667, 0.6667, 0.3356], ["H", 0.8333, 0.0, 0.3356], ["H", 0.6667, 0.1667, 0.3356], ["H", 0.8333, 0.5, 0.3356], ["H", 0.0, 0.8333, 0.3356], ["H", 0.0, 0.3333, 0.3356], ["Si", 0.9973, 0.4992, 0.0013], ["Si", 0.1712, 0.833, 0.9993], ["Si", 0.0017, 0.0006, 0.0001], ["Si", 0.1638, 0.3356, 0.9994], ["Si", 0.3284, 0.6629, 1.0], ["Si", 0.3331, 0.1653, 0.0003], ["Si", 0.4988, 0.4974, 0.9991], ["Si", 0.6683, 0.8356, 0.9997], ["Si", 0.5019, 0.0022, 0.0], ["Si", 0.6667, 0.3324, 0.0006], ["Si", 0.8363, 0.6664, 0.9985], ["Si", 0.836, 0.1685, 1.0], ["C", 0.1658, 0.6657, 0.014], ["C", 0.3346, 0.0001, 0.0137], ["C", 0.167, 0.1692, 0.0129], ["C", 0.333, 0.4995, 0.0126], ["C", 0.4989, 0.8315, 0.0124], ["C", 0.4999, 0.3331, 0.014], ["C", 0.6676, 0.6673, 0.0116], ["C", 0.8336, 0.9995, 0.0134], ["C", 0.6685, 0.1666, 0.0133], ["C", 0.8318, 0.5002, 0.0136], ["C", 0.0027, 0.8335, 0.0122], ["C", 0.9998, 0.334, 0.0143], ["Si", 0.1666, 0.6666, 0.0541], ["Si", 0.3335, 1.0, 0.0539], ["Si", 0.1668, 0.1675, 0.0537], ["Si", 0.3329, 0.4995, 0.0537], ["Si", 0.4995, 0.8327, 0.0536], ["Si", 0.4999, 0.3332, 0.054], ["Si", 0.667, 0.6667, 0.0533], ["Si", 0.8332, 0.9998, 0.0539], ["Si", 0.667, 0.1666, 0.0539], ["Si", 0.8328, 0.5001, 0.054], ["Si", 0.0006, 0.8331, 0.0534], ["Si", 1.0, 0.3332, 0.0542], ["C", 0.1667, 0.5, 0.0674], ["C", 0.3333, 0.8333, 0.0674], ["C", 0.1667, 1.0, 0.0674], ["C", 0.3333, 0.3333, 0.0674], ["C", 0.5, 0.6667, 0.0674], ["C", 0.5, 0.1667, 0.0674], ["C", 0.6667, 0.5, 0.0674], ["C", 0.8333, 0.8333, 0.0674], ["C", 0.6667, 1.0, 0.0674], ["C", 0.8333, 0.3333, 0.0674], ["C", 0.0, 0.6667, 0.0674], ["C", 0.0, 0.1667, 0.0674], ["Si", 0.1667, 0.5, 0.1081], ["Si", 0.3333, 0.8333, 0.1081], ["Si", 0.1667, 1.0, 0.1081], ["Si", 0.3333, 0.3333, 0.1081], ["Si", 0.5, 0.6667, 0.1081], ["Si", 0.5, 0.1667, 0.1081], ["Si", 0.6667, 0.5, 0.1081], ["Si", 0.8333, 0.8333, 0.1081], ["Si", 0.6667, 1.0, 0.1081], ["Si", 0.8333, 0.3333, 0.1081], ["Si", 0.0, 0.6667, 0.1081], ["Si", 0.0, 0.1667, 0.1081], ["C", 0.1667, 0.6667, 0.1216], ["C", 0.3333, 0.0, 0.1216], ["C", 0.1667, 0.1667, 0.1216], ["C", 0.3333, 0.5, 0.1216], ["C", 0.5, 0.8333, 0.1216], ["C", 0.5, 0.3333, 0.1216], ["C", 0.6667, 0.6667, 0.1216], ["C", 0.8333, 0.0, 0.1216], ["C", 0.6667, 0.1667, 0.1216], ["C", 0.8333, 0.5, 0.1216], ["C", 0.0, 0.8333, 0.1216], ["C", 0.0, 0.3333, 0.1216], ["Si", 0.1667, 0.6667, 0.1622], ["Si", 0.3333, 0.0, 0.1622], ["Si", 0.1667, 0.1667, 0.1622], ["Si", 0.3333, 0.5, 0.1622], ["Si", 0.5, 0.8333, 0.1622], ["Si", 0.5, 0.3333, 0.1622], ["Si", 0.6667, 0.6667, 0.1622], ["Si", 0.8333, 0.0, 0.1622], ["Si", 0.6667, 0.1667, 0.1622], ["Si", 0.8333, 0.5, 0.1622], ["Si", 0.0, 0.8333, 0.1622], ["Si", 0.0, 0.3333, 0.1622], ["C", 1.0, 0.5, 0.1756], ["C", 0.1667, 0.8333, 0.1756], ["C", 0.0, 0.0, 0.1756], ["C", 0.1667, 0.3333, 0.1756], ["C", 0.3333, 0.6667, 0.1756], ["C", 0.3333, 0.1667, 0.1756], ["C", 0.5, 0.5, 0.1756], ["C", 0.6667, 0.8333, 0.1756], ["C", 0.5, 1.0, 0.1756], ["C", 0.6667, 0.3333, 0.1756], ["C", 0.8333, 0.6667, 0.1756], ["C", 0.8333, 0.1667, 0.1756], ["Si", 1.0, 0.5, 0.2162], ["Si", 0.1667, 0.8333, 0.2162], ["Si", 0.0, 0.0, 0.2162], ["Si", 0.1667, 0.3333, 0.2162], ["Si", 0.3333, 0.6667, 0.2162], ["Si", 0.3333, 0.1667, 0.2162], ["Si", 0.5, 0.5, 0.2162], ["Si", 0.6667, 0.8333, 0.2162], ["Si", 0.5, 1.0, 0.2162], ["Si", 0.6667, 0.3333, 0.2162], ["Si", 0.8333, 0.6667, 0.2162], ["Si", 0.8333, 0.1667, 0.2162], ["C", 0.1667, 0.6667, 0.2298], ["C", 0.3333, 0.0, 0.2298], ["C", 0.1667, 0.1667, 0.2298], ["C", 0.3333, 0.5, 0.2298], ["C", 0.5, 0.8333, 0.2298], ["C", 0.5, 0.3333, 0.2298], ["C", 0.6667, 0.6667, 0.2298], ["C", 0.8333, 0.0, 0.2298], ["C", 0.6667, 0.1667, 0.2298], ["C", 0.8333, 0.5, 0.2298], ["C", 0.0, 0.8333, 0.2298], ["C", 0.0, 0.3333, 0.2298], ["H", 0.1667, 0.6667, 0.2527], ["H", 0.3333, 0.0, 0.2527], ["H", 0.1667, 0.1667, 0.2527], ["H", 0.3333, 0.5, 0.2527], ["H", 0.5, 0.8333, 0.2527], ["H", 0.5, 0.3333, 0.2527], ["H", 0.6667, 0.6667, 0.2527], ["H", 0.8333, 0.0, 0.2527], ["H", 0.6667, 0.1667, 0.2527], ["H", 0.8333, 0.5, 0.2527], ["H", 0.0, 0.8333, 0.2527], ["H", 0.0, 0.3333, 0.2527], ["O", 0.187, 0.3856, 0.8391], ["O", 0.0055, 0.4988, 0.6231], ["Hf", 0.9106, 0.0601, 0.7378], ["O", 0.8075, 0.4858, 0.7979], ["O", 0.4601, 0.094, 0.7473], ["P", 0.7582, 0.4731, 0.7672], ["Hf", 0.3933, 0.2356, 0.7555], ["O", 0.7867, 0.3657, 0.751], ["O", 0.4905, 0.6818, 0.6696], ["O", 0.4364, 0.036, 0.8137], ["Hf", 0.9941, 0.1533, 0.9403], ["O", 0.0393, 0.7741, 0.7108], ["O", 0.3644, 0.4847, 0.7797], ["O", 0.591, 0.4812, 0.8369], ["Hf", 0.4365, 0.5374, 0.7015], ["P", 0.6843, 0.8533, 0.9305], ["Hf", 0.508, 0.6984, 0.7653], ["Hf", 0.1764, 0.6972, 0.7107], ["O", 0.8537, 0.1719, 0.9653], ["O", 0.9809, 0.005, 0.6248], ["O", 0.3349, 0.6782, 0.6228], ["O", 0.8463, 0.6649, 0.9635], ["O", 0.7048, 0.7296, 0.9207], ["O", 0.2713, 0.6511, 0.9076], ["O", 0.6364, 0.2127, 0.6932], ["O", 0.6565, 0.4678, 0.9126], ["Hf", 0.6471, 0.6383, 0.6461], ["O", 0.9028, 0.3084, 0.6701], ["P", 0.2788, 0.0321, 0.6445], ["O", 0.3198, 0.2258, 0.7953], ["O", 0.8387, 0.5203, 0.697], ["O", 0.8408, 0.9821, 0.8277], ["O", 0.3377, 0.16, 0.6231], ["O", 0.7214, 0.3655, 0.8622], ["Hf", 0.8536, 0.6554, 0.9217], ["O", 0.8047, 0.8047, 0.6736], ["O", 0.5387, 0.8296, 0.9182], ["O", 0.5247, 0.9899, 0.6225], ["O", 0.2122, 0.7941, 0.7497], ["O", 0.0439, 0.5935, 0.8445], ["O", 0.3891, 0.8536, 0.7001], ["Hf", 0.2161, 0.582, 0.8237], ["O", 0.1477, 0.3438, 0.9634], ["P", 0.8369, 0.8807, 0.8046], ["Hf", 0.1028, 0.4443, 0.6521], ["Hf", 0.2017, 0.0349, 0.8969], ["O", 0.0901, 0.4765, 0.7896], ["O", 0.3769, 0.3338, 0.7203], ["O", 0.3102, 0.6543, 0.9637], ["O", 0.6471, 0.985, 0.6719], ["Hf", 0.2734, 0.0535, 0.8244], ["O", 0.9462, 0.9681, 0.7798], ["O", 0.676, 0.8301, 0.6244], ["O", 0.6013, 0.6549, 0.7309], ["Hf", 0.503, 0.3247, 0.9436], ["O", 0.881, 0.7823, 0.8217], ["O", 0.3542, 0.7279, 0.7923], ["O", 0.6634, 0.8006, 0.8686], ["Hf", 0.4562, 0.6805, 0.8765], ["O", 0.0518, 0.3357, 0.9078], ["O", 0.5918, 0.4112, 0.7656], ["O", 0.3168, 0.7374, 0.8571], ["O", 0.6728, 0.8507, 0.9636], ["Hf", 0.8449, 0.3553, 0.7093], ["O", 0.9959, 0.4987, 0.9665], ["Hf", 0.377, 0.913, 0.7781], ["Hf", 0.1527, 0.7265, 0.8806], ["O", 0.491, 0.4949, 0.622], ["O", 0.0595, 0.4858, 0.7239], ["O", 0.9677, 0.0897, 0.6933], ["O", 0.4915, 0.4816, 0.9641], ["O", 0.5022, 0.9965, 0.9648], ["O", 0.1824, 0.1931, 0.916], ["O", 0.3402, 0.1669, 0.9654], ["Hf", 0.843, 0.9891, 0.655], ["O", 0.0058, 0.0134, 0.9651], ["O", 0.5346, 0.8948, 0.7531], ["O", 0.8514, 0.6744, 0.8725], ["O", 0.8842, 0.8687, 0.7305], ["O", 0.0111, 0.5988, 0.9125], ["O", 0.1907, 0.8876, 0.6267], ["Hf", 0.8251, 0.5398, 0.8398], ["O", 0.2307, 0.3853, 0.6827], ["O", 0.3369, 0.6083, 0.7322], ["O", 0.281, 0.9025, 0.9075], ["O", 0.094, 0.2465, 0.7411], ["Hf", 0.8705, 0.874, 0.8655], ["O", 0.1884, 0.0673, 0.7355], ["Hf", 0.7947, 0.6755, 0.7084], ["O", 0.8402, 0.6271, 0.7534], ["Hf", 0.4238, 0.817, 0.6561], ["O", 0.8176, 0.1443, 0.6246], ["O", 0.6583, 0.3276, 0.9655], ["O", 0.3931, 0.466, 0.8842], ["Hf", 0.0609, 0.8648, 0.7514], ["O", 0.3401, 0.2373, 0.852], ["O", 0.0578, 0.0827, 0.8686], ["Hf", 0.3584, 0.8432, 0.9409], ["Hf", 0.1229, 0.5042, 0.9365], ["O", 0.1801, 0.9178, 0.8582], ["O", 0.4, 0.027, 0.6608], ["O", 0.6074, 0.5296, 0.6834], ["Hf", 0.1847, 0.1915, 0.6987], ["O", 0.1832, 0.9253, 0.7896], ["O", 0.6607, 0.3108, 0.6237], ["O", 0.1929, 0.0629, 0.6671], ["O", 0.6884, 0.7864, 0.79], ["Hf", 0.5593, 0.0265, 0.7172], ["Hf", 0.1713, 0.2978, 0.8792], ["Hf", 0.3932, 0.4153, 0.8222], ["O", 0.1569, 0.3416, 0.6238], ["Hf", 0.6718, 0.1748, 0.6506], ["O", 0.1962, 0.8311, 0.9646], ["Hf", 0.1728, 0.4472, 0.7561], ["Hf", 0.5473, 0.3662, 0.8768], ["O", 0.7736, 0.1228, 0.7288], ["O", 0.2057, 0.6469, 0.6702], ["O", 0.8113, 0.995, 0.9186], ["O", 0.002, 0.8685, 0.9065], ["O", 0.4294, 0.2034, 0.9045], ["O", 0.4255, 0.6107, 0.8336], ["O", 0.8114, 0.6518, 0.6235]]}, "definitions": "The barrier for holes is the channel's valence edge less the insulator's, and that for electrons is the insulator's conduction edge less the channel's. By our own rule, the glass's valence edge passes over one filled level for every 20 anions, which in oxides usually puts it 0.2 to 0.7 eV under the highest, and with nitrogen can put it further. Its conduction edge passes over up to as many empty levels that are spread over fewer than ten atoms.", "run_times": ["r²SCAN and HSE06 on the channel's crystal (8 atoms): 8 s on 16 vCPUs (Intel Xeon).", "melt, quench and vibrations of the glass with PET-MAD, 6 runs (110 atoms): 2,249 to 2,726 s each on 4 vCPUs (AMD EPYC).", "r²SCAN relaxation of the glass in the DFT code, 6 runs (110 atoms): 255 to 842 s each on 16 vCPUs (AMD EPYC).", "levels of the glass in the DFT code, once with HSE06 and twice with dielectric-dependent PBE0, 6 runs (110 atoms): 584 to 987 s each on 16 vCPUs (AMD EPYC, Intel Xeon).", "melt and quench of the insulator on the channel with PET-MAD, 10 runs (290 atoms): 772 to 2,811 s each on 16 vCPUs (AMD EPYC, Intel Xeon).", "r²SCAN relaxation of the stack in the DFT code, 10 runs (386 atoms): 265 to 628 s each on 16 vCPUs (AMD EPYC, Intel Xeon)."]}